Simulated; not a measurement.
{"formula": "C6H12MnO14P2", "space_group": "P-1", "property": "dielectric response", "method": {"name": "r²SCAN+U+rVV10 (U = 1.7 eV on Mn) finite displacements for the vibrations and the Born charges, by forces and Berry phases, and HSE06 perturbation theory for the electronic permittivity, at 0 K, in its magnetic order", "program": "dft", "known_error": "In our tests of this method on magnetic insulators in which HSE06 gave a value, most of them with a U, the electronic permittivity was typically 5% from the measured one (12 crystals, whose mean errors reached 10%), and the static one typically 7% (15, many measured at room temperature, whose mean errors reached 21%), but no tested crystal was molecular or hydrogen-bonded or was made of layers or chains."}, "notes": ["Perturbation theory here doesn't take r²SCAN with spin, so the electronic permittivity is HSE06's, on the same structure.", "Any group that turns in the real crystal, and would add to the static permittivity, is held here in one orientation.", "The indices and the reflectance, at normal incidence, hold well below the gap and above the vibrations, and the polarisability is by Clausius and Mossotti's relation. A single permittivity is a mean over directions, and the single index and the reflectance follow from the mean electronic permittivity. The principal indices are listed lowest first, and the birefringence is their spread.", "Tensors have x along a and y in the plane of a and b, and a Born tensor is that of the atom at its site's listed position, with a row for each direction of the field. An element's sites are numbered in the structure's order.", "The listed frequencies are harmonic, at Γ and transverse, with each degenerate set given once. Stability away from Γ wasn't calculated.", "The remaining notes are on the crystal's structure and ground state.", "In our tests on oxides of divalent Mn or Ni, the gap in r²SCAN with a U was mostly too narrow, by up to 1.8 eV.", "r²SCAN+U+rVV10 can choose the wrong magnetic order, or give one to a crystal that really has none."], "caution": "Some of these results are doubtful; see the notes after them.", "values": {"static_permittivity": 4.91, "electronic_permittivity": 2.53, "ionic_permittivity": 2.38, "refractive_index": 1.59, "principal_refractive_indices": [1.493, 1.594, 1.678], "birefringence": 0.185, "reflectance_below_the_gap": 0.052, "electronic_polarisability_Å3_per_formula_unit": 26.1, "static_permittivity_tensor": [[4.94, -0.14, -1.16], [-0.14, 4.65, -0.11], [-1.16, -0.11, 5.14]], "electronic_permittivity_tensor": [[2.43, -0.12, -0.15], [-0.12, 2.78, -0.04], [-0.15, -0.04, 2.37]], "born_charges_e": [{"site": "Mn", "mean": 2.48, "tensor": [[2.36, 0.15, -0.13], [-0.03, 2.78, 0.02], [0.35, 0.11, 2.29]]}, {"site": "H1", "mean": 0.19, "tensor": [[0.15, 0.02, 0.07], [0.05, 0.24, 0], [0.07, 0.01, 0.17]]}, {"site": "H2", "mean": 0.13, "tensor": [[0.11, 0.04, 0.08], [0.04, 0.16, 0], [0.07, -0.01, 0.13]]}, {"site": "H3", "mean": 0.53, "tensor": [[0.43, -0.07, 0.09], [-0.07, 0.59, -0.16], [0.1, -0.08, 0.57]]}, {"site": "H4", "mean": 0.75, "tensor": [[0.55, -0.49, -0.09], [-0.31, 1.33, 0.18], [-0.01, 0.11, 0.37]]}, {"site": "H5", "mean": 0.7, "tensor": [[1.11, 0.37, 0.23], [0.51, 0.62, 0.22], [0.13, 0.12, 0.38]]}, {"site": "H6", "mean": 0.89, "tensor": [[1.06, -0.38, -0.59], [-0.45, 0.6, 0.4], [-0.68, 0.4, 1.02]]}, {"site": "C1", "mean": 0.42, "tensor": [[0.02, 0.63, -0.17], [0.64, 0.62, -0.85], [-0.27, -1.05, 0.62]]}, {"site": "C2", "mean": -0.23, "tensor": [[-0.16, -0.28, -0.04], [0, -0.28, -0.05], [-0.12, 0.28, -0.25]]}, {"site": "C3", "mean": 1.76, "tensor": [[1.54, -0.22, -0.68], [-0.5, 2.52, 0.14], [-0.75, -0.18, 1.23]]}, {"site": "P", "mean": 3.36, "tensor": [[3.31, 0.07, -0.3], [0.34, 3.4, -0.59], [-0.3, 0.03, 3.38]]}, {"site": "O1", "mean": -1.4, "tensor": [[-1.07, -0.04, 0.8], [-0.46, -1.32, 0.7], [0.91, 0.38, -1.83]]}, {"site": "O2", "mean": -1.48, "tensor": [[-1.3, -0.47, -0.16], [-0.47, -1.74, -0.39], [-0.33, -0.57, -1.41]]}, {"site": "O3", "mean": -1.65, "tensor": [[-1.47, -0.15, -0.03], [-0.18, -2.22, 0.49], [-0.13, 0.49, -1.25]]}, {"site": "O4", "mean": -1.2, "tensor": [[-1.32, 0.02, 0.06], [-0.11, -1.31, -0.14], [0.02, -0.09, -0.96]]}, {"site": "O5", "mean": -1.39, "tensor": [[-1.05, 0.43, 0.38], [0.55, -2.1, -0.27], [0.45, -0.13, -1.03]]}, {"site": "O6", "mean": -1.22, "tensor": [[-1.32, -0.06, 0.73], [0, -1.05, 0.19], [0.89, 0.2, -1.31]]}, {"site": "O7", "mean": -1.4, "tensor": [[-1.78, 0.52, -0.32], [0.45, -1.44, 0.1], [-0.23, 0.03, -0.98]]}], "infrared_active_frequencies_cm-1": [65, 77, 96, 119, 125, 146, 161, 198, 210, 220, 244, 256, 279, 311, 348, 376, 403, 437, 470, 516, 536, 558, 594, 651, 682, 725, 791, 807, 827, 877, 884, 917, 937, 1002, 1016, 1097, 1225, 1233, 1273, 1356, 1416, 1491, 1643, 1664, 1684, 2905, 3010, 3179, 3186, 3286, 3637], "permittivity_that_each_adds": [0.27, 0.11, 0.13, 0.12, 0.17, 0.13, 0.05, 0.06, 0.15, 0.08, 0.17, 0.01, 0.05, 0.01, 0.02, 0.02, 0.04, 0.0, 0.06, 0.07, 0.04, 0.02, 0.03, 0.03, 0.0, 0.01, 0.02, 0.01, 0.0, 0.04, 0.02, 0.01, 0.05, 0.03, 0.02, 0.06, 0.02, 0.04, 0.04, 0.0, 0.0, 0.01, 0.03, 0.0, 0.02, 0.05, 0.03, 0.01, 0.01, 0.0, 0.0], "other_optical_frequencies_cm-1": [81, 89, 102, 111, 120, 127, 152, 166, 182, 195, 212, 254, 295, 298, 342, 361, 405, 446, 469, 524, 543, 548, 587, 660, 664, 738, 792, 807, 820, 867, 890, 924, 937, 967, 1015, 1114, 1226, 1245, 1266, 1348, 1424, 1506, 1620, 1667, 1674, 2786, 3011, 3175, 3183, 3285, 3642], "highest_polar_longitudinal_frequency_cm-1": 3646}, "structure": {"cell": {"a": 5.222, "b": 5.422, "c": 11.547, "alpha": 83.24, "beta": 87.37, "gamma": 85.91}, "sites": [["Mn", "1a", 0, 0, 0], ["H", "2i", -0.0074, 0.9456, 0.3948], ["H", "2i", 0.2537, 0.0189, 0.2847], ["H", "2i", 0.2404, 0.1786, 0.7821], ["H", "2i", 0.3988, 0.7876, 0.8269], ["H", "2i", 0.4451, 0.1478, 0.8794], ["H", "2i", 0.4898, 0.7134, 0.4881], ["C", "2i", 0.007, 0.6827, 0.6743], ["C", "2i", 0.0874, 0.0814, 0.3352], ["C", "2i", 0.2322, 0.5993, 0.6025], ["P", "2i", 0.2675, 0.4738, 0.138], ["O", "2i", 0.0848, 0.5122, 0.2536], ["O", "2i", 0.1644, 0.2846, 0.0732], ["O", "2i", 0.2853, 0.7373, 0.0817], ["O", "2i", 0.2979, 0.069, 0.8502], ["O", "2i", 0.2969, 0.3757, 0.6017], ["O", "2i", 0.3479, 0.7795, 0.5413], ["O", "2i", 0.4624, 0.6154, 0.8123]], "relaxed_in": "r²SCAN+U+rVV10 (U = 1.7 eV on Mn)", "starting_structure": "a measured one from the Crystallography Open Database"}, "ground_state": {"method": "r²SCAN+U+rVV10", "program": "dft", "energy_above_hull_meV_per_atom": 132, "magnetic_order": "ferromagnetic", "kind_of_order_is_decided_in_this_method": false}, "notes_on_the_results": {"notes": ["Of the 2.38 that the ions add to the mean permittivity, 0.27 comes from the vibration at 65 cm⁻¹ (kinetic energy 65% O and 18% C). The polar vibrations' mean frequency, weighted by what each adds and taken over inverse squares, is 132 cm⁻¹.", "The lowest optical vibration's kinetic energy is 65% O and 18% C, and the highest one's 94% H.", "A proton lies in a short hydrogen bond, which harmonic vibrations describe poorly.", "The structure's symmetry forbids piezoelectricity.", "For comparison, the crystal was relaxed again and calculated wholly in PBEsol, with a U of 3.9 eV on Mn, without dispersion forces. Its volume there is 7.7% larger. Its gap on the k-mesh is then 3.03 eV. That gives a mean electronic permittivity of 2.58 and a static one of 5.03, with the lowest vibration at 53 cm⁻¹. That relaxation, and any run in PBEsol with phonons or Berry phases, count in this record's times, but not in its values.", "The remaining notes are on the crystal's structure and ground state.", "Its volume ends 6% smaller than in the measured structure from which it began. The calculation leaves out thermal and zero-point expansion.", "The magnetic order is undecided, since the lowest states are too close to rank with confidence."]}, "run_times": {"this_property": ["r²SCAN+U+rVV10 finite-difference Γ-point phonons with their ground state (35 atoms, 50 k-points, spin-polarised): 31 min on 16 vCPUs (Intel Xeon).", "r²SCAN+U+rVV10 single point with Berry-phase polarisation, 106 runs (35 atoms, 108 k-points, spin-polarised): 32 s to 1.7 min each on 16 vCPUs (Intel Xeon), summing to 1.7 h.", "HSE06 single point (35 atoms, 16 k-points, spin-polarised): 63 s on 16 vCPUs (Intel Xeon).", "HSE06 DFPT permittivity and Born charges with their ground state (35 atoms, 16 k-points, further k-points of its own for the field's response, spin-polarised): 9.0 min on 32 vCPUs (Intel Xeon).", "PBEsol+U single point (35 atoms, 32 k-points, spin-polarised): 11 s on 16 vCPUs (Intel Xeon).", "PBEsol+U relaxation, 3 runs (35 atoms, spin-polarised): from 10 s (32 k-points, 2 steps) to 56 s (128 k-points, 2 steps) on 16 vCPUs (Intel Xeon), summing to 1.9 min.", "PBEsol+U single point with band energies, 3 runs (35 atoms, 128 k-points, spin-polarised): from 47 s (bands at 30 k-points) to 81 s (bands at 134 k-points) on 16 vCPUs (Intel Xeon), summing to 3.1 min.", "PBEsol+U DFPT Γ-point phonons, permittivity and Born charges with their ground state (35 atoms, 32 k-points, further k-points of its own for the field's response, spin-polarised): 2.9 min on 16 vCPUs (Intel Xeon).", "Together these used 43 vCPU-hours."]}}